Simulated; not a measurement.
{"formula": "Ir3ZnGa2", "space_group": "P4/mmm", "property": "barrier to an atom's migration", "of": {"atom": "Ir", "mechanism": "interstitial", "path": "the easiest"}, "method": {"name": "a search for hops in the learned potential PET-MAD, which gave no path to be calculated in r²SCAN", "program": "UPET 0.3.1 and ASE 3.30", "known_error": "For self-interstitials in our tests, plain r²SCAN was within 0.06 eV of the measured barrier in four pure metals, and 0.8 eV above it in platinum."}, "notes": ["The search ran in the learned potential PET-MAD, in a supercell of 48 atoms that repeats every 8.5 Å, with the crystal's lattice held. The interstitial and its saddles were then relaxed again in a cell of 192 atoms (15.1 Å), whose energies are given.", "Within one search, any second potential only recalculates the energies, with no atom moved, and its figures aren't given here.", "The values leave out spin–orbit coupling."], "caution": "Some of these results are doubtful; see the notes after them.", "values": {"barrier_eV": null}, "structure": {"cell": {"a": 3.014, "c": 9.039}, "sites": [["Ir", "1a", 0, 0, 0], ["Ir", "2g", 0, 0, 0.3298], ["Zn", "1d", 0.5, 0.5, 0.5], ["Ga", "2h", 0.5, 0.5, 0.1711]], "relaxed_in": "r²SCAN", "starting_structure": "a calculated one from the Alexandria database"}, "ground_state": {"method": "r²SCAN", "program": "dft", "energy_above_hull_meV_per_atom": 6, "magnetic_order": "none"}, "notes_on_the_results": {"notes": ["No barrier is given, since in the learned potential PET-MAD the extra Ir takes a site of Zn and pushes that atom out, which would then move on in its place.", "The interstitial can rest in several forms. Form A is a pair of Ir atoms 2.29 Å apart that share one Ir1 site. Form B, which is 0.76 eV higher, is a pair of Ir atoms 2.29 Å apart that share one Ir1 site. Form C, which is 1.06 eV higher, is a pair of Ir atoms 2.26 Å apart that share one Ir2 site.", "Energies are counted from the interstitial's lowest form. The interstitial's lowest hops are one from form A to form A, in which 3 atoms move together, by 1.39, 1.14 and 1.14 Å, with its saddle at 0.62 eV (0.47 in the smaller cell); one from form A to form B, in which the interstitial only turns in place, 2 atoms moving by 1.08 and 1.08 Å, at 0.76 eV; one from form B to form B, in which 3 atoms move together, by 1.23, 1.14 and 1.14 Å, at 1.22 eV (0.77 in the smaller cell); one from form C to form C, in which 3 atoms move together, by 1.18, 1.11 and 1.11 Å, at 1.44 eV (0.88 in the smaller cell); one from form C to form C, in which 3 atoms move together, by 1.48, 1.15 and 1.15 Å, at 1.48 eV (1.19 in the smaller cell). Of 33 candidate hops, 20 were followed to a saddle, and 13 of those proved to be several hops in a row. The search dropped 9 of the 33 beforehand, for lying over about 5 eV halfway or for sliding to another resting place.", "As the potential relaxes them, without DFT, the hops that it followed to a saddle cross the crystal in the ab plane at 0.62 eV, which fails a check and may be far off. That figure doesn't count as a value. Every barrier, place, length and energy here, but the perfect crystal's, comes from structures that the learned potential relaxed and DFT didn't."]}, "run_times": {"this_property": ["The learned potential PET-MAD, relaxations and nudged elastic bands for an interstitial's hops, then single points of the smaller cell in PET-OMat (49 atoms, at least 20 paths, minima and saddles relaxed again with 193 atoms): 54 min on 16 vCPUs (Intel Xeon)."]}}